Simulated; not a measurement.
{"formula": "Ni2HfTe3", "space_group": "P2_1/m", "property": "orbital make-up of the electronic states", "method": {"name": "r²SCAN+rVV10, with Löwdin's projections of the states", "program": "our DFT code", "known_error": "In our tests on 61 crystals, our DFT code and VASP agreed within 0.05 eV on a centre and 1 point on a share nine times in ten, but another choice of orbitals often changes a share by 10 to 60% of itself, and typically moves a centre by 0.1 eV, or by 0.3 for an early metal's d and 0.7 for a metal's p."}, "notes": ["Our DFT code projects the states on free atoms' orbitals, made orthogonal by Löwdin's method, and our own script averages over energy, so counts and shares are approximate.", "A shell's centre is the mean energy of the middle 80% of its filled states, over all its element's atoms, and its marks are the means around their 10% and 90% points. Its count includes its share of the bonds, so a formally empty shell has one too.", "Energies are from the Fermi level, and states are counted down to −12 eV, or −17 for Hf 5d, Te 5s and Te 5p. A shell may have gaps between its marks, so its centre is a mean and needn't be a level. Weight in a distant band can pull a mark far out, and the centre too.", "Densities of states are of both spins, and are converged to about 5%, except beside narrow peaks and in dips. Those at the Fermi level are averaged over about 0.1 eV, so beside a steep edge they take in its tail.", "The rest of the states lies in shells that aren't named, such as most elements' outer s, or in no orbital, as between the atoms. Most metals' empty p shells aren't projected on, so their neighbours' counts and shares take in part of that weight.", "These states are calculated without spin–orbit coupling, which would split Hf 5d and Te 5p."], "caution": "The crystal's structure or ground state is in some doubt; see the notes after the results.", "structure": {"cell": {"a": 7.467, "b": 3.868, "c": 10.269, "beta": 105.91}, "sites": [["Ni", "2e", 0.0408, 0.25, 0.431], ["Ni", "2e", 0.5905, 0.25, 0.0886], ["Hf", "2e", 0.202, 0.25, 0.6984], ["Te", "2e", 0.582, 0.25, 0.8421], ["Te", "2e", 0.732, 0.25, 0.5067], ["Te", "2e", 0.9528, 0.25, 0.1651]], "relaxed_in": "r²SCAN+rVV10", "starting_structure": "a calculated one, made by putting other elements into a structure from the Materials Project or the Crystallography Open Database and relaxing it with the learned potential PET-OMat"}, "values": {"filled_shells": {"Ni 3d": {"electrons_per_atom": 8.9, "centre_eV": -1.9, "lower_mark_eV": -3.6, "upper_mark_eV": -0.6}, "Hf 5d": {"electrons_per_atom": 3.1, "centre_eV": -2.85, "lower_mark_eV": null, "upper_mark_eV": -0.6}, "Te 5s": {"electrons_per_atom": 1.8, "centre_eV": -11.52, "lower_mark_eV": -12.4, "upper_mark_eV": -7.1}, "Te 5p": {"electrons_per_atom": 4.3, "centre_eV": -3.24, "lower_mark_eV": -5.3, "upper_mark_eV": -0.8}}, "states_at_the_fermi_level_per_eV_per_atom": 0.64, "mean_states_per_eV_per_atom_in_ranges_from_the_fermi_level": {"−1.5 to 0 eV": 1.14, "−0.3 to 0 eV": 0.79, "0 to 0.3 eV": 0.59, "0 to 1.5 eV": 0.27}, "shares_at_the_fermi_level_percent": {"Ni 3d": 51, "Te 5p": 34, "Hf 5d": 10, "Te 5s": 1, "the rest": 3}, "states_at_the_fermi_level_per_eV_per_atom_of_its_element": {"Ni 3d": 0.98, "Hf 5d": 0.4, "Te 5s": 0.012, "Te 5p": 0.44}}, "ground_state": {"method": "r²SCAN+rVV10", "program": "our DFT code", "energy_above_hull_meV_per_atom": 60, "magnetic_order": "ferromagnetic", "kind_of_order_is_decided_in_this_method": false}, "notes_on_the_results": {"notes": ["Part of Hf 5d lies far down, among the s bands, which pull its lower mark down to −8.2 eV, so that isn't given as a value.", "Within 1.5 eV of the Fermi level the density of states, per eV and atom and averaged over about 0.1 eV, is highest (1.97) at −1.45 eV. It stays above half of that from −2.23 to −0.63 eV, which reaches beyond those 1.5 eV. Within 1.5 eV of the Fermi level it is lowest (0.090) at +0.95 eV.", "The remaining notes are on the crystal's structure and ground state.", "The magnetic order is undecided, since the lowest states are too close to rank with confidence. DFT often gives a metal weak moments that the real one lacks, so this one's may not be real."]}, "run_times": {"this_property": ["Our DFT code, r²SCAN+rVV10 single point with density of states (12 atoms, 180 k-points, 1,071-point k-mesh for the density of states, spin-polarised): 2.5 min on 16 vCPUs (AMD EPYC)."]}}